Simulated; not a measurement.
{"formula": "Ni2Sn3", "space_group": "P6_3/mmc", "property": "optical response and colour of a metal", "method": {"name": "r²SCAN", "program": "dft", "known_error": "In our tests on 21 metals, its reflectance near 633 nm missed the measured one by 4 percentage points in the median, but by 19 to 28 in copper, TiN and AuAl₂, and in an earlier test by 38 in VN."}, "notes": ["The spectrum is that of independent particles, without local fields or spin–orbit coupling. The free electrons' damping isn't calculated, but taken as 0.1 eV. The transitions between bands are smeared by 0.1 eV, and their lifetimes, which would smooth peaks and dips, are left out.", "A reflectance is a flat surface's at normal incidence, and the colour is that of its mirror reflection in daylight. They and ε are means over polarisations. The film is free-standing and has that mean ε, and the sunlight is AM1.5G. The sphere is far smaller than the wavelength, and a value for a range is a mean over photon energy. The dip is the lowest clear local minimum from 390 to 750 nm, and its place is only rough.", "The lowest plasmon is taken as the first energy at which ε₁ rises through zero with an ε₂ under 2, or under 5 if that zero is sharp. The strongest peak of energy loss can lie far higher. Over 8 eV ε₁ often grazes zero, so the plasmon can be many eV wide, and another zero could have counted. Its energy hasn't been tested against measurement.", "The remaining notes are on the crystal's structure and ground state.", "r²SCAN puts grey tin, the reference for Sn, about 0.1 eV per atom too far below white tin, the metal (against the real difference in Mehl et al., arXiv:2010.07168). So a metal's formation energy can be about 0.1 eV too high for each Sn atom, as our fit to measured intermetallics also finds, with a wide scatter. That changes its energy above the hull only where elemental Sn is a competing phase."], "structure": {"cell": {"a": 4.169, "c": 12.401}, "sites": [["Ni", "4f", "1/3", "2/3", 0.1485], ["Sn", "2b", 0, 0, 0.25], ["Sn", "4f", "1/3", "2/3", 0.5722]], "relaxed_in": "r²SCAN", "starting_structure": "a calculated one from the Alexandria database"}, "values": {"unscreened_plasma_energy_of_free_electrons_eV": 5.82, "least_unscreened_plasma_energy_over_polarisations_eV": 4.23, "polarisation_of_plasmon_and_onset": "across c", "lowest_plasmon_eV": 15.07, "interband_onset_eV": null, "reflectance_percent": {"450 nm": 60, "550 nm": 64, "633 nm": 61, "650 nm": 60}, "permittivity_at_633_nm": {"ε1": 0.8, "ε2": 31}, "dip_in_reflectance": {"wavelength_nm": 390, "reflectance_percent": 50}, "interband_ε2": {"0.5 eV": 50, "0.75 eV": 30, "1 eV": 24, "1.25 eV": 21, "1.5 eV": 25, "2 eV": 30, "3 eV": 13, "5 eV": 7.7}, "colour_CIELAB": {"L*": 84, "a*": -3, "b*": 3, "C*": 5}, "sunlight_absorbed_by_an_opaque_piece_percent": 37, "daylight_through_a_10_nm_film_percent": 15, "width_of_hyperbolic_range_eV": 0.0, "absorption_of_a_small_sphere_in_water_um2_per_um3": {"400 to 700 nm": 14, "700 to 1350 nm": 4.8}, "mean_interband_ε2_from_800_to_2500_nm": 28}, "ground_state": {"method": "r²SCAN", "program": "dft", "energy_above_hull_meV_per_atom": 8, "magnetic_order": "none"}, "notes_on_the_results": {"notes": ["The free electrons' plasma energy is 5.82 eV (6.5 across c and 4.2 along c). The plasmon is given for light polarised across c, where the crystal conducts best. With the transitions between bands, the lowest plasmon lies at 15.07 eV, where that polarisation's ε₁ rises through zero and ε₂, with the free electrons' part, is 0.54.", "Up to 8 eV, the mean ε₂ of the transitions between bands has a local peak of 30 at 2.0 eV. For light polarised across c, the ε₂ of the transitions between bands is already over 1 at 0.3 eV, the lowest energy that is looked at, so no onset is given. A clear window, in which it stays under 1 just above the plasmon, is looked for only where the plasmon lies under 5 eV.", "At 633 nm, by axis, ε is −5.3 + 29i across c and 13 + 34i along c. Depending on the polarisation, it reflects 63% across c and 58% along c, a contrast of 5 points.", "The absorption of a small sphere of it in water has no strong, clear peak between 0.5 and 5 eV, but rises to 63 μm² per μm³ by 5 eV. The sphere's plasmon needs ε₁ near −3.5 and a small ε₂.", "From 0.86 eV to 2.21 eV, ε₁ is negative for one polarisation and positive for another, and that is the widest of several such stretches. But to count as hyperbolic it has to be larger in size than ε₂ in both, and no such range is 0.05 eV wide. Within that stretch it comes nearest at 1.27 eV, where ε is −7.6 + 23i across c and 7.4 + 22i along c."]}, "run_times": {"this_property": ["r²SCAN single point with independent-particle optics (10 atoms, 484 k-points, 155 bands, k·p interpolation between the k-points): 95 s on 4 vCPUs (AMD EPYC)."]}}